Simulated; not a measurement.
{"formula": "Al3BC", "space_group": "P6_3/mmc", "property": "dielectric response", "method": {"name": "r²SCAN perturbation theory, at 0 K", "program": "dft", "known_error": "In our tests against measurements, in r²SCAN, electronic permittivities of main-group and closed-shell compounds were typically 4% too high (65 crystals), and static ones over 40 were from 6 to 130% too high, the largest worst (8, mostly measured at room temperature)."}, "notes": ["In our tests on crystals that have gaps under 1.5 eV and no Pb or Bi, the electronic permittivity was up to 40% off.", "The indices and the reflectance, at normal incidence, hold well below the gap and above the vibrations, and the polarisability is by Clausius and Mossotti's relation. A single permittivity is a mean over directions, and the single index and the reflectance follow from the mean electronic permittivity. The principal indices are listed lowest first, and the birefringence is their spread.", "Tensors have x along a and y in the plane of a and b, and a Born tensor is that of the atom at its site's listed position, with a row for each direction of the field. An element's sites are numbered in the structure's order.", "The listed frequencies are harmonic, at Γ and transverse, with each degenerate set given once. Stability away from Γ wasn't calculated."], "caution": "The crystal's structure or ground state is in some doubt; see the notes after the results.", "values": {"static_permittivity": 86.4, "electronic_permittivity": 10.7, "ionic_permittivity": 75.7, "refractive_index": 3.28, "principal_refractive_indices": [3.124, 3.124, 3.564], "birefringence": 0.44, "reflectance_below_the_gap": 0.283, "electronic_polarisability_Å3_per_formula_unit": 11.0, "static_permittivity_tensor": [[15.6, 0, 0], [0, 15.6, 0], [0, 0, 228]], "electronic_permittivity_tensor": [[9.76, 0, 0], [0, 9.76, 0], [0, 0, 12.7]], "born_charges_e": [{"site": "Al1", "mean": 2.88, "tensor": [[2.24, 0, 0], [0, 2.24, 0], [0, 0, 4.18]]}, {"site": "Al2", "mean": 2.26, "tensor": [[2.27, 0, 0], [0, 2.27, 0], [0, 0, 2.22]]}, {"site": "B", "mean": -3.84, "tensor": [[-3.98, 0, 0], [0, -3.98, 0], [0, 0, -3.55]]}, {"site": "C", "mean": -3.55, "tensor": [[-2.8, 0, 0], [0, -2.8, 0], [0, 0, -5.07]]}], "infrared_active_frequencies_cm-1": [80, 240, 520, 608, 661, 738], "permittivity_that_each_adds": [69.9, 0.12, 1.18, 2.82, 0.95, 0.75], "other_optical_frequencies_cm-1": [167, 187, 217, 289, 364, 365, 431, 528, 602, 606, 661, 850], "highest_polar_longitudinal_frequency_cm-1": 831}, "structure": {"cell": {"a": 3.486, "c": 11.474}, "sites": [["Al", "2b", 0, 0, 0.25], ["Al", "4f", "1/3", "2/3", 0.0757], ["B", "2a", 0, 0, 0], ["C", "2c", "1/3", "2/3", 0.25]], "relaxed_in": "r²SCAN", "starting_structure": "a calculated one from the Materials Project"}, "ground_state": {"method": "r²SCAN", "program": "dft", "energy_above_hull_meV_per_atom": 8, "magnetic_order": "none"}, "notes_on_the_results": {"notes": ["Of the 75.7 that the ions add to the mean permittivity, 69.9 comes from the vibration at 80 cm⁻¹ (kinetic energy 74% Al and 22% B). The polar vibrations' mean frequency, weighted by what each adds and taken over inverse squares, is 83 cm⁻¹.", "The lowest optical vibration's kinetic energy is 74% Al and 22% B, and the highest one's 80% C and 20% Al.", "The structure's symmetry forbids piezoelectricity.", "The remaining notes are on the crystal's structure and ground state.", "The crystal lies 8 meV per atom above another structure of this formula, one from our own calculations in space group Pnma.", "At its size, the gap in r²SCAN is typically 20 to 40% too narrow, by our tests, and can be under half the real one."]}, "run_times": {"this_property": ["r²SCAN DFPT Γ-point phonons, permittivity and Born charges with their ground state (10 atoms, 192 k-points, 484-point k-mesh for the density and further k-points of its own for the field's response): 22 s on 16 vCPUs (AMD EPYC).", "r²SCAN DFPT Γ-point phonons with their ground state (10 atoms, 576 k-points): 24 s on 16 vCPUs (AMD EPYC).", "Together these used 12 vCPU-minutes."]}}